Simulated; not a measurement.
{"formula": "Ba4In6O13", "space_group": "Iba2", "property": "orbital make-up of the electronic states", "method": {"name": "r²SCAN, with Löwdin's projections of the states", "program": "our DFT code", "known_error": "In our tests on 61 crystals, our DFT code and VASP agreed within 0.05 eV on a centre and 1 point on a share nine times in ten, but another choice of orbitals often changes a share by 10 to 60% of itself, and typically moves a centre by 0.1 eV, or by 0.3 for an early metal's d and 0.7 for a metal's p."}, "notes": ["Our DFT code projects the states on free atoms' orbitals, made orthogonal by Löwdin's method, and our own script averages over energy, so counts and shares are approximate.", "A shell's centre is the mean energy of the middle 80% of its filled states, over all its element's atoms, and its marks are the means around their 10% and 90% points. Its count includes its share of the bonds, so a formally empty shell has one too.", "What a shell has below the lowest energy that is counted, as in the 2s bands of N, O and F, is left out, so its count can be short.", "Energies are from the valence-band top, and states are counted down to −12 eV, or −17 for Ba 5p and In 5s. A shell may have gaps between its marks, so its centre is a mean and needn't be a level. Weight in a distant band can pull a mark far out, and the centre too.", "The shares of the highest filled and the lowest empty state are means over any states that are degenerate with them. Those within 0.3 eV can differ, since a flatter band nearby can outweigh that state.", "The rest of the states lies in shells that aren't named, such as most elements' outer s, or in no orbital, as between the atoms. At the lowest empty state it is so large that the named shells are a poor description. Most metals' empty p shells aren't projected on, so their neighbours' counts and shares take in part of that weight.", "The empty d shell of Ba is projected on for the shares, and not for the counts.", "The d shell of Ba is wide enough to take in part of the neighbours' states, so its weight in the filled states can be too high.", "These states are calculated without spin–orbit coupling, which would split Ba 5p and In 5p.", "The remaining notes are on the crystal's structure and ground state.", "The gap of an oxide of Zn, Cd, In or tetravalent Sn in r²SCAN is often half the real one."], "values": {"filled_shells": {"Ba 5p": {"electrons_per_atom": 5.9, "centre_eV": -11.2, "lower_mark_eV": -11.5, "upper_mark_eV": -10.3}, "In 5s": {"electrons_per_atom": 0.6, "centre_eV": -5.54, "lower_mark_eV": -6.8, "upper_mark_eV": -3.7}, "In 5p": {"electrons_per_atom": 0.8, "centre_eV": -3.61, "lower_mark_eV": -6.2, "upper_mark_eV": -2.1}, "O 2p": {"electrons_per_atom": 5.1, "centre_eV": -2.37, "lower_mark_eV": -4.9, "upper_mark_eV": -1.2}}, "shares_within_0.3_eV_of_the_valence_band_top_percent": {"O 2p": 90, "In 5p": 1, "the rest": 9}, "shares_within_0.3_eV_of_the_conduction_band_bottom_percent": {"In 5s": 37, "O 2p": 20, "In 5p": 3, "Ba 5d": 1, "the rest": 39}, "shares_of_the_highest_filled_state_percent": {"O 2p": 91, "the rest": 9}, "shares_of_the_lowest_empty_state_percent": {"In 5s": 39, "O 2p": 15, "In 5p": 1, "Ba 5d": 1, "the rest": 44}}, "structure": {"cell": {"a": 11.88, "b": 21.011, "c": 5.821}, "sites": [["Ba", "8c", 0.1234, 0.3362, 0], ["Ba", "8c", 0.1312, 0.1559, 0.0068], ["In", "8c", 0.1061, 0.4524, 0.5024], ["In", "8c", 0.124, 0.2472, 0.5013], ["In", "8c", 0.1284, 0.0368, 0.5632], ["O", "4a", 0, 0, 0.2892], ["O", "8c", 0.0033, 0.2405, 0.7578], ["O", "8c", 0.0774, 0.4545, 0.8698], ["O", "8c", 0.1171, 0.3547, 0.4814], ["O", "8c", 0.1321, 0.1319, 0.498], ["O", "8c", 0.2195, 0.0351, 0.8966], ["O", "8c", 0.2494, 0.2472, 0.2501]], "relaxed_in": "r²SCAN", "starting_structure": "a calculated one from the Materials Project"}, "ground_state": {"method": "r²SCAN", "program": "our DFT code", "energy_above_hull_meV_per_atom": 32, "magnetic_order": "none"}, "notes_on_the_results": {"notes": ["The highest energy at which Ba 5p holds most of the states is −10.83 eV, and the next band begins 3.90 eV above that."]}, "run_times": {"this_property": ["Our DFT code, r²SCAN single point with density of states, 2 runs (46 atoms, 5×5×5 k-mesh, 10×10×10 k-mesh for the density of states): 11 min each on 16 vCPUs (AMD EPYC).", "Of these, the runs added for the analysis of the shells used 2.9 vCPU-hours.", "Of these, the runs added for the analysis of the band edges used 3.0 vCPU-hours."]}}